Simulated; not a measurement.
{"formula": "Mn2HfS4", "space_group": "P4_122", "property": "refractive index and optical absorption", "method": {"name": "r²SCAN by independent particles, moved to HSE06's gap, without excitons, local fields, phonons or spin–orbit coupling", "program": "dft", "known_error": "We have no test on magnets, and in our tests on 54 other crystals with direct gaps over 1.2 eV, it missed the refractive index measured below the gap by 3% on average."}, "notes": ["In a magnet one shift for all transitions is crude, and those within an ion's own shell, which colour many such crystals, are missing.", "HSE06 can hold up moments and open a false gap in a compound that is really a metal, as many with one d electron or a mixed valence are.", "The onsets share the error of HSE06's gap. In our tests on eight chalcogenides of divalent manganese, HSE06 missed the measured gap by 0.3 eV on average, and was about 1 eV too narrow in the one oxide.", "The remaining notes are on the crystal's structure and ground state.", "r²SCAN can choose the wrong magnetic order, or give one to a crystal that really has none."], "caution": "Some of these results are doubtful; see the notes after them.", "values": {"refractive_index_at_long_wavelengths": 2.65, "electronic_permittivity": 7.02, "refractive_index_at_589_nm": 2.94, "refractive_index_at_589_nm_by_polarisation": {"across c": 2.95, "along c": 2.93}, "birefringence_at_long_wavelengths": 0.01, "birefringence_at_589_nm": 0.018, "abbe_number": null, "onset_of_direct_absorption_at_1_per_μm_eV": 2.13, "onset_above_band_gap_eV": 0.75, "onset_of_direct_absorption_at_10_per_μm_eV": 2.95, "direct_absorption_at_589_nm_per_μm": 0.97, "efficiency_of_an_ideal_solar_cell_0.5_μm_thick_by_direct_absorption_percent": 15.5}, "structure": {"cell": {"a": 7.448, "c": 10.478}, "sites": [["Mn", "4a", 0, 0.2459, 0], ["Mn", "4c", 0.2496, 0.2496, 0.375], ["Hf", "4b", 0.5, 0.2361, 0], ["S", "8d", 0.0125, 0.2509, 0.7547], ["S", "8d", 0.2551, 0.4858, 0.9926]], "relaxed_in": "r²SCAN", "starting_structure": "a calculated one from the Alexandria database"}, "ground_state": {"method": "r²SCAN", "program": "dft", "energy_above_hull_meV_per_atom": 20, "magnetic_order": "ferrimagnetic"}, "notes_on_the_results": {"notes": ["Every transition is moved up by 0.75 eV, which makes the least direct gap 1.70 eV, as in HSE06. The band gap in HSE06 is 1.39 eV, and without a phonon or the flip of a spin nothing is absorbed between the two.", "The transition across r²SCAN's least direct gap, at Γ, is weak: its Kane energy 2|p|²/m is 0.71 eV, as a mean over polarisations (0.67 across c and 0.77 along c). That is summed over the 3 transitions within about 0.03 eV of the lowest. The first transition at that point whose mean Kane energy is 1 eV or more lies 1.51 eV higher.", "Direct absorption that is under 1 per μm, but can still matter in a thick piece, begins at the least direct gap of 1.70 eV.", "Some polarisation reaches 1 per μm at 1.87 eV, and at 2.26 eV all of them do, a spread of 0.39 eV. By axis, it is first reached at 2.26 eV across c and 1.87 eV along c.", "Up to 9 eV, the mean ε₂, smoothed by 0.1 eV, has peaks of 8.1 at 3.7 eV, 7.1 at 6.3 eV and 7.5 at 7.7 eV.", "Light of 589 nm lies above the direct gap, so the index there is the real part of a complex one, which we haven't tested and which can change fast with the wavelength. The mean index rises by 0.3391 from 656 to 486 nm, for an Abbe number of 5.7, which doesn't count, since the crystal absorbs at or near those wavelengths.", "Sunlight (AM1.5G) offers 33.4 mA/cm² above the band gap of 1.39 eV, of which a film 500 nm thick on a mirror, with no reflection at its front, absorbs 15.7 by direct transitions. With only the radiative loss of a perfect absorber with that gap, a film's efficiency would be 15.5%.", "The remaining notes are on the crystal's structure and ground state.", "Without a U, the gap in r²SCAN of a compound with moments on an open d shell can be several times too narrow."]}, "run_times": {"this_property": ["HSE06 single point with band energies (28 atoms, 18 k-points, bands at 4 k-points, spin-polarised): 69 s on 32 vCPUs (AMD EPYC).", "r²SCAN single point with independent-particle optics (28 atoms, 64 k-points, 331 bands, k·p interpolation between the k-points, spin-polarised): 5.3 min on 16 vCPUs (Intel Xeon).", "r²SCAN single point with independent-particle optics (28 atoms, 64 k-points, 1 k-point for the optics, 100 empty bands, spin-polarised): 2.5 min on 16 vCPUs (Intel Xeon).", "Together these used 2.7 vCPU-hours."]}}